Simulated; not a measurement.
{"formula": "LiBO2", "space_group": "I-42d", "property": "lattice thermal conductivity", "of": {"temperature_K": 300}, "method": {"name": "the phonons' Boltzmann equation with three-phonon, four-phonon and isotope scattering, and wave-like tunnelling between branches, on forces from r²SCAN", "program": "The DFT code, phono3py 4.13 and FourPhonon 1.3, with our own scripts for the force constants", "known_error": "In our test of r²SCAN near 300 K on 44 crystals that are bonded in three dimensions, it lay typically 13% above single crystals' measured values and 50% above polycrystals', and one in ten was off by a factor of 2."}, "notes": ["The crystal is taken as perfectly ordered, and any mixing of its elements on one kind of site, as in a solid solution, would usually lower the conductivity, and greatly if their masses differ widely.", "The conductivity is a mean over directions, for the perfect lattice as it is at 0 K, whether or not that survives to this temperature.", "The force constants were fitted to the forces in 140 randomly displaced supercells, with Born charges found by perturbation theory with r²SCAN.", "The strongest bonds set the cubic forces' share, which says little of a loosely held atom.", "The carriers' medians are weighted by the heat that each mode carries, and that of the free path needn't be the product of the other two. These medians follow whichever modes still carry the heat, so more scattering can raise them.", "Branches are counted from the lowest at each wavevector.", "The phonons' mesh has 1,134 wavevectors, and a listed mode's share of the heat is that of all its equivalent wavevectors together. The modes nearest Γ also stand for the longer waves that the mesh misses, so their shares, and those of the lowest frequencies, depend on the mesh.", "Tunnelling between branches is in the conductivity, and is left out of the shares of the heat and of the medians.", "The grains' walls are taken to scatter every phonon.", "Wavevectors q are in the reciprocal axes of the conventional cell.", "The remaining notes are on the crystal's structure and ground state.", "The measured crystal that matches it was made under high pressure, and may be only metastable at normal pressure.", "The gap in r²SCAN is typically 20 to 30% too narrow, by our tests."], "values": {"conductivity_W_per_m_K": 36, "conductivity_by_axis_W_per_m_K": {"a": 35, "b": 35, "c": 38}, "isotopically_pure_conductivity_W_per_m_K": 37, "conductivity_in_100_nm_grains_W_per_m_K": 20, "frequency_below_which_heat_is_carried_in_100_nm_grains_cm-1": {"50%": 192, "90%": 426}, "percent_of_heat_by_the_lowest_three_branches_in_100_nm_grains": 76, "lattice_thermal_diffusivity_mm2_per_s": 11, "isochoric_heat_capacity_MJ_per_m3_K": 3.11, "heat_carriers": {"median_free_path_nm": 72, "median_speed_km_per_s": 6.5, "median_lifetime_ps": 10, "percent_of_heat_capacity_that_carries_half_the_heat": 1.1}, "frequency_below_which_heat_is_carried_cm-1": {"50%": 138, "90%": 344}, "percent_of_heat_by_frequency_cm-1": {"0 to 50": 3, "50 to 100": 28, "100 to 150": 23, "150 to 200": 17, "200 to 250": 11, "250 to 300": 4, "300 to 350": 4, "350 to 400": 3, "400 to 450": 2, "over 450": 5}, "percent_of_heat_by_branch": {"1": 29, "2": 32, "3": 25, "4": 2, "5": 3, "6": 2, "7 to 24": 7}, "modes_that_carry_the_most_heat": [{"branch": 3, "at": "q = (1/9, 0, 1/7)", "equivalent_wavevectors": 8, "frequency_cm-1": 132, "speed_km_per_s": 11, "lifetime_ps": 15, "percent_of_heat": 4.1}, {"branch": 2, "at": "q = (1/9, 0, 0)", "equivalent_wavevectors": 4, "frequency_cm-1": 66, "speed_km_per_s": 7.5, "lifetime_ps": 50, "percent_of_heat": 4.0}, {"branch": 3, "at": "q = (0, 0, 1/7)", "equivalent_wavevectors": 2, "frequency_cm-1": 70, "speed_km_per_s": 9.5, "lifetime_ps": 81, "percent_of_heat": 4.0}, {"branch": 1, "at": "q = (1/9, 0, 0)", "equivalent_wavevectors": 4, "frequency_cm-1": 43, "speed_km_per_s": 5.0, "lifetime_ps": 92, "percent_of_heat": 3.2}, {"branch": 3, "at": "q = (1/9, 0, 0)", "equivalent_wavevectors": 4, "frequency_cm-1": 97, "speed_km_per_s": 11, "lifetime_ps": 18, "percent_of_heat": 3.1}, {"branch": 2, "at": "q = (1/9, 0, 1/7)", "equivalent_wavevectors": 8, "frequency_cm-1": 78, "speed_km_per_s": 6.9, "lifetime_ps": 27, "percent_of_heat": 3.0}, {"branch": 2, "at": "q = (1/9, 1/9, 1/7)", "equivalent_wavevectors": 8, "frequency_cm-1": 105, "speed_km_per_s": 7.1, "lifetime_ps": 29, "percent_of_heat": 3.0}, {"branch": 1, "at": "q = (1/9, 1/9, 0)", "equivalent_wavevectors": 4, "frequency_cm-1": 90, "speed_km_per_s": 7.0, "lifetime_ps": 43, "percent_of_heat": 2.5}], "heat_capacity_weighted_anharmonic_linewidth_percent_of_frequency": 0.78, "cubic_forces_at_classical_thermal_displacements_percent_of_harmonic": 11, "four_phonon_percent_of_heat_carrying_phonons_scattering": 4, "tunnelling_percent_of_conductivity": 1}, "structure": {"cell": {"a": 4.177, "c": 6.535}, "sites": [["Li", "4a", 0, 0, 0], ["B", "4b", 0, 0, 0.5], ["O", "8d", 0.3412, 0.25, 0.125]], "relaxed_in": "r²SCAN", "starting_structure": "a measured one from the Crystallography Open Database"}, "ground_state": {"method": "r²SCAN", "program": "dft", "energy_above_hull_meV_per_atom": 0, "magnetic_order": "none"}, "notes_on_the_results": {"notes": ["The conductivity would be 4% higher without four-phonon scattering, and unchanged in the relaxation-time approximation.", "Our own correction for the longest sound waves, which phono3py's mesh samples poorly, gives 14% of the conductivity.", "By the fitted force constants, the lowest optical mode at Γ is 308 cm⁻¹, moving the atoms mostly along c, with 86% of its kinetic energy on Li and 13% on O; and the lowest mode of the waves that double the cell, at q = (1/2, 0, 1/2), is 160 cm⁻¹, with 68% of its kinetic energy on O, 16% on Li and 15% on B.", "A separate calculation of its harmonic spectrum, by frozen waves, found no imaginary mode at its own wavevectors."]}, "run_times": {"this_property": ["Drawing of randomly displaced supercells: 1 s on 4 vCPUs (AMD EPYC).", "r²SCAN single point, 144 runs: from 5 s (24 atoms, 18 k-points) to 14 s (40 atoms, 18 k-points) on 4 vCPUs (AMD EPYC), summing to 20 min.", "r²SCAN DFPT permittivity and Born charges with their ground state (8 atoms, 144 k-points, further k-points of its own for the field's response): 8 s on 4 vCPUs (AMD EPYC).", "phono3py and FourPhonon, phonon Boltzmann transport with three-phonon scattering and randomly sampled four-phonon processes, after a fit of force constants to given forces (8 atoms, 1,134 three-phonon q-points): 3.0 min on 16 vCPUs (Intel Xeon).", "Together these used 2.1 vCPU-hours."]}}